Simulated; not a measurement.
{"formula": "C20H15Br2NO", "space_group": "P-1", "property": "band gap", "method": {"name": "HSE06, without phonons or spin–orbit coupling, but for the values that name the coupling", "program": "dft", "known_error": ""}, "notes": ["HSE06's band edges were sought on its k-mesh, at points where the ground state's bands lie at or near their edges, and where its own levels pointed to a narrower gap. So a place that symmetry doesn't fix is usually taken from those bands, and is only rough.", "Coordinates of k are in the reciprocal axes of the conventional cell."], "caution": "The crystal's structure or ground state is in some doubt; see the notes after the results.", "structure": {"cell": {"a": 7.572, "b": 8.051, "c": 14.516, "alpha": 80.87, "beta": 78.71, "gamma": 81.09}, "sites": [["C", "2i", -0.0405, 0.4543, 0.2142], ["C", "2i", -0.0308, 0.5543, 0.1264], ["C", "2i", 0.0122, 0.9539, 0.2554], ["C", "2i", 0.1647, 0.9302, 0.7394], ["C", "2i", 0.1174, 0.3802, 0.2474], ["C", "2i", 0.1371, 0.5838, 0.0724], ["C", "2i", 0.194, -0.0183, 0.8996], ["C", "2i", 0.2082, 0.5066, 0.5232], ["C", "2i", 0.213, 0.6795, 0.4974], ["C", "2i", 0.2552, 0.8983, 0.8191], ["C", "2i", 0.2956, 0.3958, 0.4597], ["C", "2i", 0.3205, 0.9383, 0.9611], ["C", "2i", 0.2867, 0.4065, 0.1924], ["C", "2i", 0.2949, 0.5112, 0.1057], ["C", "2i", 0.3063, 0.7397, 0.4094], ["C", "2i", 0.3874, 0.4519, 0.3692], ["C", "2i", 0.3916, 0.6275, 0.3463], ["C", "2i", 0.4276, 0.7949, 0.8328], ["C", "2i", 0.4624, 0.8265, 0.9208], ["C", "2i", 0.4538, 0.3157, 0.2245], ["H", "2i", -0.0036, 0.8277, 0.2418], ["H", "2i", 0.0588, 0.9427, 0.3226], ["H", "2i", 0.0697, 0.0678, 0.9113], ["H", "2i", 0.1543, 0.3909, 0.8998], ["H", "2i", 0.1151, 1.0036, 0.1982], ["H", "2i", 0.1713, 0.5681, 0.7437], ["H", "2i", 0.137, 0.4568, 0.5918], ["H", "2i", 0.1479, 0.7675, 0.5466], ["H", "2i", 0.1097, 0.2977, 0.3145], ["H", "2i", 0.1457, 0.6633, 0.0044], ["H", "2i", 0.3096, 0.982, 0.0289], ["H", "2i", 0.3167, 0.8736, 0.3898], ["H", "2i", 0.4045, 0.7494, 0.6679], ["H", "2i", 0.426, 0.5366, 0.065], ["H", "2i", 0.4191, 0.2285, 0.0488], ["O", "2i", 0.2251, 0.8681, 0.6637], ["N", "2i", 0.517, 0.667, 0.6901], ["Br", "2i", 0.288, 0.1613, 0.4993], ["Br", "2i", 0.477, 0.2773, 0.7697]], "relaxed_in": "r²SCAN+rVV10", "starting_structure": "a measured one from the Crystallography Open Database"}, "values": {"band_gap_eV": 3.16, "gap_type": "indirect", "valence_top_at": "zone-boundary point k = (0, 0.5, 0.5)", "conduction_bottom_at": "zone-boundary point k = (0.5, 0, 0.5)", "least_direct_gap_eV": 3.23, "least_direct_gap_at": "near k = (0.28, −0.22, 0.25)", "band_gap_with_spin_orbit_eV": 3.16}, "ground_state": {"method": "r²SCAN+rVV10", "program": "dft", "energy_above_hull_meV_per_atom": 254, "band_gap_eV": 2.52, "magnetic_order": "none"}, "notes_on_the_results": {"notes": ["Spin–orbit coupling doesn't change the gap in r²SCAN on this structure, and so is taken not to change HSE06's.", "The remaining notes are on the crystal's structure and ground state.", "Its volume ends 6% smaller and its cell's a ends 7% shorter than in the measured structure from which it began. The calculation leaves out thermal and zero-point expansion."]}, "run_times": {"this_property": ["HSE06 single point with band energies (78 atoms, 8 k-points, bands at 5 k-points): 51 s on 32 vCPUs (Intel Xeon).", "r²SCAN single point, 2 runs (78 atoms): 21 s (18 k-points) and 60 s (60 k-points) on 16 vCPUs (Intel Xeon).", "r²SCAN single point with band energies, 2 runs (78 atoms, 18 k-points, bands at 59 k-points): 35 to 61 s each on 16 vCPUs (Intel Xeon).", "r²SCAN+SOC single point with band energies (78 atoms, 18 k-points, with a search for the band edges over many further k-points): 25 s on 16 vCPUs (AMD EPYC).", "Together these used 81 vCPU-minutes.", "Of these, the runs added for a study of the band edges with spin–orbit coupling (methods run: r²SCAN, r²SCAN+SOC) used 54 vCPU-minutes.", "A calculation may also rest on runs that weren't added for it."]}}